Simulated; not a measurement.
{"formula": "Sr2NF", "space_group": "R-3m", "property": "phonon spectrum", "method": {"name": "harmonic phonons by finite displacements in r²SCAN", "program": "The DFT code for the forces and phonopy 4.13 for the interpolation, with our own scripts for the force constants and sums", "known_error": "In our tests of r²SCAN on insulators without moments, the highest optical frequency at Γ, without any longitudinal shift, was typically 1.3% from the measured one (91 crystals) and the entropy at 298 K 1.2% (62), with nine in ten within about 6 and 4%, but one soft polar mode was 30% too low."}, "notes": ["The force constants are from frozen waves at 8 distinct wavevectors, on a superlattice that is at least 15 Å across.", "The LO–TO splitting is from Born charges and ε∞ found by perturbation theory with r²SCAN.", "The optical frequencies at Γ are without the shift of the longitudinal modes.", "The sums over the modes are given whether or not the crystal survives to each temperature, and leave out anharmonicity and thermal expansion.", "An instability between the calculated wavevectors could be missed, as could a weak one to a uniform strain.", "The Debye temperature is that of a Debye spectrum with the same mean frequency, and can lie far from the usual one, which rests on the sound waves.", "The dispersion's lines are in the reciprocal axes of the conventional cell, and run from Γ up to the wave that doubles the primitive cell. A point with * is interpolated, which is least sure for the lowest branches, and can make a real mode imaginary. At ζ = 0 the longitudinal modes have their shift for that direction.", "Wavevectors q are in the reciprocal axes of the conventional cell.", "The remaining notes are on the crystal's structure and ground state.", "The gap in r²SCAN is typically 20 to 30% too narrow, by our tests."], "structure": {"cell": {"a": 3.772, "c": 18.341}, "sites": [["Sr", "6c", 0, 0, 0.2588], ["N", "3a", 0, 0, 0], ["F", "3b", 0, 0, 0.5]], "relaxed_in": "r²SCAN", "starting_structure": "a calculated one from the Alexandria database"}, "values": {"has_imaginary_modes": false, "highest_frequency_cm-1": 482, "optical_frequencies_at_gamma_cm-1": [108, 108, 125, 125, 166, 214, 282, 282, 431], "highest_longitudinal_frequency_at_gamma_cm-1": 481, "frequencies_at_zone_boundary_cm-1": {"q = (0, 0, 3/2)": [46, 46, 89, 104, 104, 134, 134, 174, 278, 278, 287, 482], "q = (0, 1/2, 1)": [98, 102, 116, 119, 138, 147, 170, 197, 214, 290, 298, 453], "q = (1/2, 0, 1/2)": [102, 115, 123, 138, 142, 166, 178, 192, 213, 289, 289, 448]}, "dispersion_cm-1": {"(ζ, 0, 0)": {"ζ = 0": [0, 0, 0, 108, 108, 125, 166, 172, 214, 282, 431, 472], "ζ = 3/8*": [93, 99, 115, 142, 147, 152, 180, 188, 197, 287, 317, 458], "ζ = 3/4": [71, 79, 109, 114, 134, 145, 155, 176, 191, 286, 400, 433], "ζ = 9/8*": [51, 62, 79, 108, 123, 130, 141, 181, 217, 280, 376, 462], "ζ = 3/2": [98, 102, 116, 119, 138, 147, 170, 197, 214, 290, 298, 453]}, "(ζ, ζ, 0)": {"ζ = 0": [0, 0, 0, 108, 108, 125, 166, 172, 214, 282, 431, 472], "ζ = 1/6*": [75, 87, 121, 131, 132, 152, 171, 181, 186, 292, 366, 458], "ζ = 1/4": [104, 116, 136, 143, 146, 159, 173, 185, 190, 290, 345, 432], "ζ = 1/3*": [114, 121, 125, 149, 155, 165, 176, 186, 193, 276, 390, 391], "ζ = 1/2": [98, 102, 116, 119, 138, 147, 170, 197, 214, 290, 298, 453]}, "(0, 0, ζ)": {"ζ = 0": [0, 0, 0, 108, 108, 125, 125, 214, 276, 282, 282, 481], "ζ = 3/8*": [16, 16, 31, 108, 108, 126, 126, 208, 278, 282, 282, 481], "ζ = 3/4*": [31, 31, 59, 106, 106, 128, 128, 194, 281, 281, 283, 482], "ζ = 9/8*": [42, 42, 80, 105, 105, 132, 132, 181, 279, 279, 286, 482], "ζ = 3/2": [46, 46, 89, 104, 104, 134, 134, 174, 278, 278, 287, 482]}}, "density_of_states": {"bin_width_cm-1": 25, "percent_of_modes": [0, 1, 3, 7, 16, 18, 11, 16, 3, 0, 0, 9, 1, 2, 2, 2, 2, 5, 3, 0]}, "mean_frequency_cm-1": 196, "mean_frequency_by_element_cm-1": {"Sr": 136, "N": 347, "F": 163}, "debye_temperature_of_the_mean_frequency_K": 375, "widest_gap_cm-1": 0, "zero_point_energy_meV_per_atom": 36.4, "vibrational_free_energy_meV_per_atom": {"50 K": 36, "100 K": 33, "200 K": 16, "298 K": -11, "600 K": -137, "1000 K": -362}, "vibrational_entropy_J_per_K_mol_atoms": {"50 K": 2.6, "100 K": 9.8, "200 K": 22.2, "298 K": 30.9, "600 K": 47.5, "1000 K": 60.1}, "isochoric_heat_capacity_J_per_K_mol_atoms": {"50 K": 6.3, "100 K": 14.5, "200 K": 20.8, "298 K": 22.8, "600 K": 24.4, "1000 K": 24.7}, "isochoric_specific_heat_at_298_K_J_per_g_K": 0.438, "mean_on_site_force_constant_N_per_m": {"Sr": 110, "N": 105, "F": 32}, "rms_displacement_along_one_axis_at_298_K_Å": {"Sr": 0.087, "N": 0.093, "F": 0.134}, "rms_displacement_along_one_axis_at_0_K_Å": {"Sr": 0.041, "N": 0.063, "F": 0.076}, "rms_displacement_by_axis_at_298_K_Å": {"Sr": {"c": 0.088, "perpendicular to c": 0.086}, "N": {"c": 0.103, "perpendicular to c": 0.087}, "F": {"c": 0.118, "perpendicular to c": 0.141}}}, "ground_state": {"method": "r²SCAN", "program": "dft", "energy_above_hull_meV_per_atom": 0, "magnetic_order": "none"}, "notes_on_the_results": {"notes": ["The zone's boundary is listed only where a wave doubles the cell. The softest mode there has 95% of its kinetic energy on Sr, and moves the atoms mostly perpendicular to c. Sr moves furthest.", "The spectrum has no gap wider than 6 cm⁻¹."]}, "run_times": {"this_property": ["r²SCAN single point, 19 runs: from 7 s (4 atoms, 256 k-points) to 20 s (8 atoms, 128 k-points) on 4 vCPUs (AMD EPYC), summing to 4.7 min.", "r²SCAN single point, 15 runs (16 atoms, 64 k-points): 7 to 18 s each on 16 vCPUs (AMD EPYC), summing to 2.6 min.", "r²SCAN DFPT permittivity and Born charges with their ground state (4 atoms, 196 k-points, further k-points of its own for the field's response): 16 s on 4 vCPUs (AMD EPYC).", "phonopy, phonon spectrum and thermal properties from given force constants (4 atoms): 1 s on 4 vCPUs (Intel Xeon).", "phonopy, phonon density of states from given force constants (4 atoms): 1 s on 4 vCPUs (Intel Xeon).", "phonopy, phonon dispersion from given force constants (4 atoms): 1 s on 4 vCPUs (Intel Xeon).", "Together these used 62 vCPU-minutes."]}}